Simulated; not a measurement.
{"formula": "GaN", "space_group": "P6_3mc", "property": "point defect", "of": {"defect": "interstitial Mg"}, "method": {"name": "HSE06 supercell at one k-point, with the atoms relaxed from where r²SCAN left them after a search in PBEsol, and corrected for its size, with r²SCAN's changes of energy in a larger supercell of 140 atoms", "program": "VASP 6.6.1, with our DFT code for the band gap and the permittivities, and pydefect 0.10.1 for the correction", "known_error": "This sort of defect wasn't checked systematically, but donors' levels deeper than 0.1 eV were 0.3 eV from measured ones on average, and anion vacancies' 0.5 eV; those tests had no larger supercell and no relaxation in the hybrid. This method failed a later check on impurities of many sorts, though it would have passed without the cases in Ge. It missed 11 of 52 measured levels, and we allowed at most a fifth. With each missed one put at a band edge, it was off by 17% of the gap on average, and a guess of mid-gap by 24%. That leaves out 54 more, which it hadn't settled or hadn't been run for. Of the 33 in hosts other than Ge it missed 2, and was off by 9%, against that guess's 24%."}, "notes": ["Charges from +2 to 0 were calculated, in a supercell of 72 atoms whose images lie 9.5 Å apart. There, at one mean-value k-point, away from Γ, VASP relaxed seven defect structures with PBEsol, and then, with r²SCAN, the best at each charge that the defect held. A relaxation stops, often at its first step in the second functional, once it is predicted to gain under 4 meV more in the first or 8 meV in the second, and that gain is counted. One that runs out of steps may have up to 50 meV left. The size correction (after Kumagai and Oba) uses a static permittivity of 9.6 to 10.6 by axis.", "Only the nearest neighbours are listed, so longer bonds may be left out.", "The remaining notes are on the crystal's structure and ground state.", "The gap in r²SCAN is typically 20 to 30% too narrow, by our tests."], "caution": "Some of these results are doubtful; see the notes after them.", "structure": {"cell": {"a": 3.183, "c": 5.183}, "sites": [["Ga", "2b", "1/3", "2/3", 0], ["N", "2b", "1/3", "2/3", 0.3768]], "relaxed_in": "r²SCAN", "starting_structure": "a calculated one from the Materials Project"}, "values": {"host_band_gap_eV": 3.2, "stable_charges": [2, 1, 0], "further_charges_may_be_stable": true, "transition_levels": [{"charges": "+2/+1", "above_valence_band_eV": 3.09, "below_conduction_band_eV": 0.11, "kind": "shallow donor"}, {"charges": "+1/0", "above_valence_band_eV": 3.17, "below_conduction_band_eV": 0.03, "kind": "shallow donor"}]}, "ground_state": {"method": "r²SCAN", "program": "our DFT code", "energy_above_hull_meV_per_atom": 0, "magnetic_order": "none"}, "notes_on_the_results": {"notes": ["VASP then relaxed the perfect cell and two of the defect's structures in HSE06, on the same lattice. The perfect cell's atoms hardly moved. The valence-band top is the perfect cell's highest level, moved by r²SCAN's step from its k-point to the true top, and the gap of 3.2 eV is HSE06's by our DFT code.", "With r²SCAN, VASP also relaxed the states that are stable or nearly so in a larger supercell, of 140 atoms whose images lie 12.2 Å apart, and corrected them likewise. That changed their energies by −0.18 eV at +2. HSE06 wasn't run in that cell, and its energies at those charges are given the same changes.", "As the Fermi level rises through the gap, the defect's charge goes from +2 to +1, then 0. (+2/+1) is shallow: no deeper state of its electron was found, and a hydrogen-like model with a calculated band mass of 0.19 free-electron masses binds it by roughly 0.11 eV. (+1/0) is shallow: no deeper state of its electron was found, and a hydrogen-like model with a calculated band mass of 0.19 free-electron masses binds it by roughly 0.027 eV. No negative state was found to be stable in the gap.", "Counting from the valence-band top, the study from r²SCAN's energies, in the same gap, has (+2/+1) shallow, about 0.11 eV from the conduction-band bottom by a hydrogen-like model; (+1/0) shallow, about 0.027 eV from the conduction-band bottom by a hydrogen-like model.", "At a charge of +2, it has 6 N at 2.03 to 2.40 Å and 3 Ga at 2.34 Å.", "In HSE06 some of the charge is in a band at a charge of +1, so that state is left out.", "The defect's own relaxation in HSE06 gained 0.01 eV at +2.", "No run was made at a negative charge, since the search stops where PBEsol shows no level of the defect's own for more electrons, so such a state isn't ruled out.", "These further numbers aren't settled. A state at a charge of +1 isn't counted, since some of the charge is in a band. If it is counted, then by HSE06's own states, at +2 and +1, (+2/+1) lies 0.48 eV inside the conduction band. The energy of so spread an electron depends on the cell. At its one k-point, the perfect crystal's lowest empty level lies 1.11 eV above the conduction-band bottom, and the electron gains up to 0.16 eV by exchange with itself.", "A shallow level's depth isn't the hybrid's own, since the model takes its mass and permittivity from the study in r²SCAN. HSE06 often makes so wide a gap too narrow, by a few tenths of an eV or, in the widest, by over 2 eV, so levels may lie further from one edge or both than is given, and one just inside the true gap may be missed."]}, "run_times": {"this_property": ["Our DFT code, r²SCAN single point (4 atoms, 245 k-points): 5 s on 4 vCPUs (AMD EPYC).", "Our DFT code, HSE06 single point (4 atoms, 245 k-points): 9 s on 16 vCPUs (AMD EPYC).", "Our DFT code, r²SCAN single point with band energies (4 atoms, 486 k-points, bands at 4 k-points): 3 s on 4 vCPUs (AMD EPYC).", "Our DFT code, r²SCAN DFPT Γ-point phonons, permittivity and Born charges with their ground state (4 atoms, 486 k-points, 486-point k-mesh for the density and further k-points of its own for the field's response): 17 s on 4 vCPUs (AMD EPYC).", "pydefect, finite-size charge corrections, 8 runs: 2 to 4 s each on 4 vCPUs (Intel Xeon), summing to 18 s.", "Its runs, timed or not, include those on the perfect crystal, and the semilocal search for the defect's structures."]}}